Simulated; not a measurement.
{"formula": "MoSb", "space_group": "P4/nmm", "property": "electric field gradients and quadrupole couplings", "method": {"name": "r²SCAN+rVV10", "program": "dft", "known_error": "In our tests on 74 crystals, 83 quadrupole couplings of various elements lay typically 10% from the measured ones, and within 25% four times in five, though small ones can be far off."}, "notes": ["The gradients are for atoms at rest. Vzz is the tensor's principal value of largest size. A coupling is the size of eQVzz/h, for the isotope's tabulated quadrupole moment Q (Stone, IAEA, INDC(NDS)-0833, 2021).", "Spin–orbit coupling is left out, which can move the gradients at and beside Sb. In our tests it moved some heavy elements' by next to nothing, and Bi's in Bi₂Se₃ by over half."], "caution": "Some of these results are doubtful; see the notes after them.", "values": {"sites": {"Mo": {"Vzz_1e21_V_per_m2": -0.77, "asymmetry": 0.0, "isotope": "95Mo", "quadrupole_coupling_size_MHz": 0.407, "highest_NQR_line_MHz": 0.122}, "Sb": {"Vzz_1e21_V_per_m2": -14.7, "asymmetry": 0.0, "Vzz_axis": "along c (towards a neighbouring Mo)", "isotope": "121Sb", "quadrupole_coupling_size_MHz": 193, "highest_NQR_line_MHz": 57.8}}}, "structure": {"origin_choice": 2, "cell": {"a": 3.228, "c": 8.054}, "sites": [["Mo", "2c", 0.25, 0.25, 0.0844], ["Sb", "2c", 0.25, 0.25, 0.6927]], "relaxed_in": "r²SCAN+rVV10", "starting_structure": "a calculated one from the Alexandria database"}, "ground_state": {"method": "r²SCAN+rVV10", "program": "dft", "energy_above_hull_meV_per_atom": 115, "magnetic_order": "none"}, "notes_on_the_results": {"notes": ["By Löwdin's projections, Sb's p orbital along the axis of Vzz holds 1.18 electrons, and the two across it 1.00 each on average. These counts move charge from anions to cations, so they compare only between sites with like neighbours, and to about 0.03 electron. In our tests an imbalance of under 0.2 electron followed the gradient poorly.", "At Mo, a coarser mesh of k-points may change the gradient by up to a quarter, or by 0.04 × 10²¹ V/m² where it is small."]}, "run_times": {"this_property": ["r²SCAN+rVV10 single point with electric field gradients, 2 runs (4 atoms): 8 s (4,536 k-points) and 13 s (12,168 k-points) on 16 vCPUs (AMD EPYC).", "r²SCAN+rVV10 single point (4 atoms, 2,560 k-points): 14 s on 4 vCPUs (AMD EPYC).", "Together these used 6.5 vCPU-minutes."]}}